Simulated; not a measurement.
{"series": "Displacing Hf, bonded to 7 O, in HfO2 (monoclinic baddeleyite structure)", "what_changes": "the kick's direction (indexed in axes of about 5.1, 5.2 and 5.3 Å, with β = 99°)", "about": "These values are gathered from the members' own records, and the series may have further members that aren't given here. A pair of members is compared in the methods that have both. The methods disagree on it if two put it in opposite orders, each by more than any stated margin, and it's otherwise too close to tell if one is within that margin. Signs are counted likewise. A percentage is null where the mean size is within the margin. Agreement between methods doesn't show that they're right.", "quantities": [{"quantity": "the threshold displacement energy for any lasting damage, in eV", "methods_and_checks": ["Molecular dynamics in r²SCAN, in VASP, from rest, in cells of about 140 to 200 atoms. The damage may be among any of the crystal's elements, and not only the struck one. In oxides this method missed its check against measurements. It sets r²SCAN's least threshold for a vacancy and an interstitial, over 10 to 16 directions, against one study's least threshold for each atom, as measured by irradiation with electrons: Al in Al2O3, 16.4 against 18 eV (−9%, Radiation Effects 74, 181 (1983)); O in Al2O3, 21.6 against 76 eV (−72%, Radiation Effects 74, 181 (1983)); O in MgO, 19.7 against 49 eV (−60%, J. Chem. Phys. 90, 807 (1989)). Other measurements for O in Al2O3 run from 40 to 90 eV. The median error is 60%, against a pass mark of 25%. Of the 3 pairs whose measured values differ by a factor of 1.5 or more, 3 are in the right order, against a mark of 80%, and the error in their log ratios is 81% of those ratios' size, against a mark of 50%. That is 3 of the 6 atoms that were planned, and the rest were left out for their cost and their little use in chips. Our damage may be among any element and has to last only a picosecond or less, whereas a measurement is put down to one element, and sees only defects that last far longer. The cause of the miss isn't known. These lowest pairs were each run for 0.5 ps at about 280 K and at 890 K. That of O in Al2O3 healed in one of its two runs, but the next lowest, at 23.7 eV, lasted, as did the other two."], "members": [{"member": "about 3° off [1 0 0], 33° from pointing at a bonded neighbour", "note": "At 13.1 eV the total energy drifted by +1.1 eV, or 8% of the kick. At 14.3 eV the total energy drifted by +1.5 eV, or 11% of the kick. The damage at 14.3 eV lies in a narrow window, since the next stronger kick that was tried, 17.2 eV, left none.", "r²SCAN": 13.7}, {"member": "about 3° off [0 1 0], 38° from pointing at a bonded neighbour", "note": "At 42.8 eV one of the 2 sites that count as empty has its own atom only 0.91 bonds away, so there may be one vacancy fewer.", "r²SCAN": 41.0}, {"member": "about 3° off [0 0 1], 31° from pointing at a bonded neighbour", "r²SCAN": 37.4}, {"member": "about 3° off [−1 0 0], 46° from pointing at a bonded neighbour", "r²SCAN": 44.8}, {"member": "about 3° off the line of one of its bonds, towards that neighbour, 3° from pointing at a bonded neighbour", "r²SCAN": 49.1}, {"member": "about 3° off the line of one of its bonds, away from that neighbour, 16° from pointing at a bonded neighbour", "r²SCAN": 59.0}, {"member": "random direction 1, along [−0.66 0.46 −1], 10° from pointing at a bonded neighbour", "r²SCAN": 59.0}, {"member": "random direction 2, along [0.39 −0.19 −1], 57° from pointing at a bonded neighbour", "note": "At 42.8 eV the total energy drifted by +1.3 eV, or 3% of the kick.", "r²SCAN": 41.0}, {"member": "random direction 3, along [−1 −0.09 0.02], 47° from pointing at a bonded neighbour", "r²SCAN": 49.1}, {"member": "random direction 4, along [−0.6 −0.44 1], 25° from pointing at a bonded neighbour", "note": "At 17.2 eV the total energy drifted by +1.1 eV, or 6% of the kick. The damage at 17.2 eV lies in a narrow window, since the next stronger kick that was tried, 20.6 eV, left none.", "r²SCAN": 16.4}, {"member": "random direction 5, along [−1 0.71 −0.52], 22° from pointing at a bonded neighbour", "note": "The site that is emptied is one of O.", "r²SCAN": 31.1}, {"member": "random direction 6, along [1 0.27 −0.19], 39° from pointing at a bonded neighbour", "note": "At 10.9 eV the total energy drifted by +0.5 eV, or 4% of the kick. At 11.9 eV the total energy drifted by +1.5 eV, or 13% of the kick. The damage at 11.9 eV lies in a narrow window, since the next stronger kick that was tried, 14.3 eV, left none.", "r²SCAN": 11.4}]}, {"quantity": "the threshold displacement energy for a vacancy and an interstitial, in eV", "methods_and_checks": ["Molecular dynamics in r²SCAN, in VASP, from rest, in cells of about 140 to 200 atoms. The damage may be among any of the crystal's elements, and not only the struck one. In oxides this method missed its check against measurements. It sets r²SCAN's least threshold for a vacancy and an interstitial, over 10 to 16 directions, against one study's least threshold for each atom, as measured by irradiation with electrons: Al in Al2O3, 16.4 against 18 eV (−9%, Radiation Effects 74, 181 (1983)); O in Al2O3, 21.6 against 76 eV (−72%, Radiation Effects 74, 181 (1983)); O in MgO, 19.7 against 49 eV (−60%, J. Chem. Phys. 90, 807 (1989)). Other measurements for O in Al2O3 run from 40 to 90 eV. The median error is 60%, against a pass mark of 25%. Of the 3 pairs whose measured values differ by a factor of 1.5 or more, 3 are in the right order, against a mark of 80%, and the error in their log ratios is 81% of those ratios' size, against a mark of 50%. That is 3 of the 6 atoms that were planned, and the rest were left out for their cost and their little use in chips. Our damage may be among any element and has to last only a picosecond or less, whereas a measurement is put down to one element, and sees only defects that last far longer. The cause of the miss isn't known. These lowest pairs were each run for 0.5 ps at about 280 K and at 890 K. That of O in Al2O3 healed in one of its two runs, but the next lowest, at 23.7 eV, lasted, as did the other two."], "members": [{"member": "about 3° off [1 0 0], 33° from pointing at a bonded neighbour", "note": "None of the kicks that were tried, up to 42.8 eV, left it. At 13.1 eV the total energy drifted by +1.1 eV, or 8% of the kick. At 14.3 eV the total energy drifted by +1.5 eV, or 11% of the kick. The damage at 14.3 eV lies in a narrow window, since the next stronger kick that was tried, 17.2 eV, left none."}, {"member": "about 3° off [0 1 0], 38° from pointing at a bonded neighbour", "note": "At 42.8 eV one of the 2 sites that count as empty has its own atom only 0.91 bonds away, so there may be one vacancy fewer.", "r²SCAN": 41.0}, {"member": "about 3° off [0 0 1], 31° from pointing at a bonded neighbour", "r²SCAN": 37.4}, {"member": "about 3° off [−1 0 0], 46° from pointing at a bonded neighbour", "r²SCAN": 44.8}, {"member": "about 3° off the line of one of its bonds, towards that neighbour, 3° from pointing at a bonded neighbour", "r²SCAN": 49.1}, {"member": "about 3° off the line of one of its bonds, away from that neighbour, 16° from pointing at a bonded neighbour", "r²SCAN": 59.0}, {"member": "random direction 1, along [−0.66 0.46 −1], 10° from pointing at a bonded neighbour", "r²SCAN": 59.0}, {"member": "random direction 2, along [0.39 −0.19 −1], 57° from pointing at a bonded neighbour", "note": "At 42.8 eV the total energy drifted by +1.3 eV, or 3% of the kick.", "r²SCAN": 44.8}, {"member": "random direction 3, along [−1 −0.09 0.02], 47° from pointing at a bonded neighbour", "r²SCAN": 49.1}, {"member": "random direction 4, along [−0.6 −0.44 1], 25° from pointing at a bonded neighbour", "note": "None of the kicks that were tried, up to 51.4 eV, left it. At 17.2 eV the total energy drifted by +1.1 eV, or 6% of the kick. The damage at 17.2 eV lies in a narrow window, since the next stronger kick that was tried, 20.6 eV, left none."}, {"member": "random direction 5, along [−1 0.71 −0.52], 22° from pointing at a bonded neighbour", "note": "The site that is emptied is one of O.", "r²SCAN": 31.1}, {"member": "random direction 6, along [1 0.27 −0.19], 39° from pointing at a bonded neighbour", "note": "None of the kicks that were tried, up to 35.7 eV, left it. At 10.9 eV the total energy drifted by +0.5 eV, or 4% of the kick. At 11.9 eV the total energy drifted by +1.5 eV, or 13% of the kick. The damage at 11.9 eV lies in a narrow window, since the next stronger kick that was tried, 14.3 eV, left none."}]}, {"quantity": "the energy stored in the relaxed damage that the weakest damaging kick leaves, in eV", "methods_and_checks": ["Single points in VASP, without spin, on the damage that r²SCAN's molecular dynamics left, relaxed in r²SCAN. The members' damage may be of different kinds. These energies haven't been checked against measurements."], "members": [{"member": "about 3° off [1 0 0], 33° from pointing at a bonded neighbour", "note": "At 13.1 eV the total energy drifted by +1.1 eV, or 8% of the kick. At 14.3 eV the total energy drifted by +1.5 eV, or 11% of the kick. The damage at 14.3 eV lies in a narrow window, since the next stronger kick that was tried, 17.2 eV, left none.", "r²SCAN": 2.84, "PBEsol": 2.77, "RPBE": 2.86, "HSE06": 2.86}, {"member": "about 3° off [0 1 0], 38° from pointing at a bonded neighbour", "note": "At 42.8 eV one of the 2 sites that count as empty has its own atom only 0.91 bonds away, so there may be one vacancy fewer.", "r²SCAN": 12.84, "PBEsol": 12.1, "RPBE": 12.77, "HSE06": 12.86}, {"member": "about 3° off [0 0 1], 31° from pointing at a bonded neighbour", "r²SCAN": 9.94, "PBEsol": 9.37, "RPBE": 9.9, "HSE06": 10.0}, {"member": "about 3° off [−1 0 0], 46° from pointing at a bonded neighbour", "r²SCAN": 11.92, "PBEsol": 11.32, "RPBE": 11.78, "HSE06": 12.08}, {"member": "about 3° off the line of one of its bonds, towards that neighbour, 3° from pointing at a bonded neighbour", "r²SCAN": 13.37, "PBEsol": 12.68, "RPBE": 13.09, "HSE06": 13.66}, {"member": "about 3° off the line of one of its bonds, away from that neighbour, 16° from pointing at a bonded neighbour", "r²SCAN": 9.35, "PBEsol": 8.81, "RPBE": 9.23, "HSE06": 9.45}, {"member": "random direction 1, along [−0.66 0.46 −1], 10° from pointing at a bonded neighbour", "r²SCAN": 12.94, "PBEsol": 12.09, "RPBE": 12.86, "HSE06": 13.1}, {"member": "random direction 2, along [0.39 −0.19 −1], 57° from pointing at a bonded neighbour", "note": "At 42.8 eV the total energy drifted by +1.3 eV, or 3% of the kick.", "r²SCAN": 2.84, "PBEsol": 2.77, "RPBE": 2.84, "HSE06": 2.88}, {"member": "random direction 3, along [−1 −0.09 0.02], 47° from pointing at a bonded neighbour", "r²SCAN": 11.92, "PBEsol": 11.3, "RPBE": 11.76, "HSE06": 12.06}, {"member": "random direction 4, along [−0.6 −0.44 1], 25° from pointing at a bonded neighbour", "note": "At 17.2 eV the total energy drifted by +1.1 eV, or 6% of the kick. The damage at 17.2 eV lies in a narrow window, since the next stronger kick that was tried, 20.6 eV, left none.", "r²SCAN": 2.85, "PBEsol": 2.78, "RPBE": 2.86, "HSE06": 2.85}, {"member": "random direction 5, along [−1 0.71 −0.52], 22° from pointing at a bonded neighbour", "note": "The site that is emptied is one of O.", "r²SCAN": 4.94, "PBEsol": 4.76, "RPBE": 4.81, "HSE06": 4.98}, {"member": "random direction 6, along [1 0.27 −0.19], 39° from pointing at a bonded neighbour", "note": "At 10.9 eV the total energy drifted by +0.5 eV, or 4% of the kick. At 11.9 eV the total energy drifted by +1.5 eV, or 13% of the kick. The damage at 11.9 eV lies in a narrow window, since the next stronger kick that was tried, 14.3 eV, left none.", "r²SCAN": 2.84, "PBEsol": 2.77, "RPBE": 2.86, "HSE06": 2.85}], "agreement": {"margin": 0.2, "all methods": {"on_each_member's_sign": {"agree": 12, "disagree": 0}, "on_each_pair's_order": {"agree": 58, "disagree": 0, "too_close_to_tell": 8}}, "PBEsol against r²SCAN": {"on_each_member's_sign": {"agree": 12, "disagree": 0}, "on_each_pair's_order": {"agree": 58, "disagree": 0, "too_close_to_tell": 8}, "mean_difference": -0.422, "mean_absolute_difference_as_percent_of_the_mean_size": 5.1, "mean_absolute_difference_in_changes_between_members_as_percent_of_their_mean_size": 6.7}, "RPBE against r²SCAN": {"on_each_member's_sign": {"agree": 12, "disagree": 0}, "on_each_pair's_order": {"agree": 58, "disagree": 0, "too_close_to_tell": 8}, "mean_difference": -0.0808, "mean_absolute_difference_as_percent_of_the_mean_size": 1.1, "mean_absolute_difference_in_changes_between_members_as_percent_of_their_mean_size": 2.0}, "HSE06 against r²SCAN": {"on_each_member's_sign": {"agree": 12, "disagree": 0}, "on_each_pair's_order": {"agree": 58, "disagree": 0, "too_close_to_tell": 8}, "mean_difference": 0.0867, "mean_absolute_difference_as_percent_of_the_mean_size": 1.1, "mean_absolute_difference_in_changes_between_members_as_percent_of_their_mean_size": 1.8}}}]}